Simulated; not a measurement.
{"series": "Loss of PMe3 from MCl(PMe3) as a neutral molecule, in the gas", "what_changes": "the central atom, M", "about": "These values are gathered from the members' own records, and the series may have further members that aren't given here. A pair of members is compared in the methods that have both. The methods disagree on it if two put it in opposite orders, each by more than any stated margin, and it's otherwise too close to tell if one is within that margin. Signs are counted likewise. A percentage is null where the mean size is within the margin. Agreement between methods doesn't show that they're right.", "quantities": [{"quantity": "the reaction's enthalpy at 298 K, in kJ/mol", "methods_and_checks": ["Single points, in Gaussian bases, on PBE0-D3(BJ) structures, with shared vibrational and spin–orbit terms. CCSD(T) is in a triple-zeta basis, with MP2's correction to quadruple zeta. A member may never have been made. The check that follows covers only the members that are marked as within it. On 25 measured binding enthalpies of neutral ligands (mostly CO on transition metals, and amines and ethers on group 13), ωB97M-V is off by a mean of 13 kJ/mol (12%), and misses the marks that were set beforehand."], "members": [{"member": "CuCl(PMe3)", "note": "It's within the check. ωB97M-V's reaction energy is 26 kJ/mol below CCSD(T)'s 241 (both electronic), so the main value is unsure.", "ωB97M-V": 208.4, "PBE0-D3(BJ)": 222.8, "r²SCAN-D4": 250.0, "ωB97M(2)": 241.2, "CCSD(T)": 234.2}, {"member": "AgCl(PMe3)", "ωB97M-V": 168.8, "PBE0-D3(BJ)": 185.2, "r²SCAN-D4": 198.0, "ωB97M(2)": 184.2, "CCSD(T)": 183.9}, {"member": "AuCl(PMe3)", "note": "It's within the check.", "ωB97M-V": 281.0, "PBE0-D3(BJ)": 300.0, "r²SCAN-D4": 315.7, "ωB97M(2)": 298.4, "CCSD(T)": 294.6}], "agreement": {"margin": 4.0, "all methods": {"on_each_member's_sign": {"agree": 3, "disagree": 0}, "on_each_pair's_order": {"agree": 3, "disagree": 0}}, "PBE0-D3(BJ) against ωB97M-V": {"on_each_member's_sign": {"agree": 3, "disagree": 0}, "on_each_pair's_order": {"agree": 3, "disagree": 0}, "mean_difference": 16.6, "mean_absolute_difference_as_percent_of_the_mean_size": 7.6, "mean_absolute_difference_in_changes_between_members_as_percent_of_their_mean_size": 4.1}, "r²SCAN-D4 against ωB97M-V": {"on_each_member's_sign": {"agree": 3, "disagree": 0}, "on_each_pair's_order": {"agree": 3, "disagree": 0}, "mean_difference": 35.2, "mean_absolute_difference_as_percent_of_the_mean_size": 16.0, "mean_absolute_difference_in_changes_between_members_as_percent_of_their_mean_size": 11.1}, "ωB97M(2) against ωB97M-V": {"on_each_member's_sign": {"agree": 3, "disagree": 0}, "on_each_pair's_order": {"agree": 3, "disagree": 0}, "mean_difference": 21.9, "mean_absolute_difference_as_percent_of_the_mean_size": 10.0, "mean_absolute_difference_in_changes_between_members_as_percent_of_their_mean_size": 15.5}, "CCSD(T) against ωB97M-V": {"on_each_member's_sign": {"agree": 3, "disagree": 0}, "on_each_pair's_order": {"agree": 3, "disagree": 0}, "mean_difference": 18.2, "mean_absolute_difference_as_percent_of_the_mean_size": 8.3, "mean_absolute_difference_in_changes_between_members_as_percent_of_their_mean_size": 10.9}}}, {"quantity": "the length of the bond that breaks, in Å", "methods_and_checks": ["Relaxed in PBE0-D3(BJ), in the DFT code. On 33 measured gas-phase bond lengths, PBE0-D3(BJ) is off by a mean of 0.009 Å (0.5%), and passes the marks that were set beforehand."], "members": [{"member": "CuCl(PMe3)", "PBE0-D3(BJ)": 2.143}, {"member": "AgCl(PMe3)", "PBE0-D3(BJ)": 2.322}, {"member": "AuCl(PMe3)", "PBE0-D3(BJ)": 2.222}]}]}